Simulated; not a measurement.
{"material": "amorphous In₂O₃", "defect": "Si in place of O", "method": "These results are calculated by density functional theory, in the hybrid HSE06 unless a key names another functional. The film is modelled by 6 periodic cells, with no surface, which were chosen from 8 for a low energy and a wide gap. First the learned potential PET-MAD-S 1.6 quenched them from the melt at about 60 K/ps, with springs to keep hot anions from pairing. r²SCAN then aged each by keeping whichever of over 100 local disturbances lowered it, and r²SCAN+rVV10 relaxed it to zero stress. Plain r²SCAN then relaxed its atoms once more. Each site is a random O atom of a cell. The film only relaxes about the defect, and isn't melted or annealed with it, so an impurity that was there during growth may be bonded otherwise. Our plane-wave PAW DFT code relaxed each charge at fixed volume and spin, first in r²SCAN (500 eV) from distorted starts and from the neighbouring charges' structures, and then in HSE06 (450 eV) from the best of those, at the k-point (¼, ¼, ¼), with Γ too for the band edges. Spin–orbit coupling and zero-point motion are left out. Charged cells have Kumagai and Oba's correction, and vertical levels that of Gake et al., both in our own code, with the film's dielectric constants from perturbation theory in r²SCAN, at Γ in one to three of its cells.", "known_error": "In our tests, mostly on vacancies, H and main-group guests in oxides and nitrides, a site's thermodynamic level in HSE06 moved by 0.05 eV in VASP at the same structures (root mean square), by 0.2 in a cell four times as large, and by 0.2 with 60% more starts, which moved a mean of six sites by 0.1. Most hardly moved, and a few by 1 eV or more. Those starts moved HSE06's vertical levels by 0.4 eV, and formation energies in both HSE06 and r²SCAN by 0.2, apart from two sites in Si₃N₄. Where we compared them, HSE06's gaps of such cells lay from about 1.5 eV under measured ones (SiO₂ and AlN) to about 1 over (Nb₂O₅), so whether a level near an edge is in a real film's gap isn't settled.", "check_against_measurements": "In HSE06, eleven vertical levels in amorphous oxides were 0.9 eV from measured absorption, photoemission and detrapping energies (root mean square), which misses our bar of 0.6, though an absorption also has the attraction that these leave out. The error in a change was 1.2 eV, against 2.1 for predicting none. HSE06's thermodynamic levels in two silicate glasses failed against redox potentials in melts: under 80% of pairs were in order, and changes were worse than predicting none. A melt compensates each charge and these cells don't, and the errors follow the defect's charge, by about 1 eV for each unit.", "definitions": "A level is the Fermi level at which two relaxed charges are equal in energy, whatever barrier lies between them. A vertical level keeps the atoms of its first charge, and has no attraction between electron and hole. Each method's edges are its own highest filled and lowest empty levels of the same cell with nothing added. They can be tail states, and they and the film's own traps can lie on the miscoordinated atoms that a fast quench leaves. U is the level at which a charge gains an electron less that at which it loses one. It is given only at sites where every carrier is on or beside the defect, so its mean needn't be the difference of the mean levels. A carrier counts as spread if under about half of it lies in a sphere of 15 atoms' volume. So small a cell can't hold a shallow, hydrogen-like state. A state with no unpaired electron is spin-restricted. Each method has its own state of each charge, which is the lowest that it found, except that one with a spread carrier has to be 0.7 eV lower to count, and one with a carrier trapped elsewhere 0.5 eV. Charges that weren't tried can be lower, as the film itself can trap further carriers. A bond is any contact within 0.45 Å of the covalent radii's sum that no third atom bridges at over 80°. Formation energies have the Fermi level at the method's own valence edge, and exchange atoms with Si and O₂ molecules. They leave out what the glass itself gained, where undoing the defect shows a gain. An atom's spin or share is that in its Voronoi cell.", "charges_tried": ["+2", "+1", "0", "−1", "−2"], "site": "5 of 6", "place_angstrom": [10.6, 7.63, -0.2], "bonds_of_the_O_that_was_there_in_r2scan": "In at 2.06, In at 2.19, In at 2.23, In at 2.28 Å", "the_host_cells_atoms_by_number_of_bonds_in_r2scan": {"In": {"4": 1, "5": 16, "6": 25}, "O": {"3": 18, "4": 45}}, "structure_before_relaxing_made_from_the_r2scan_host": {"lattice_angstrom": [[11.082, 0.088, -0.515], [0.084, 11.219, 0.023], [-0.516, 0.017, 11.372]], "positions_angstrom": {"In1": [3.21, 7.1, 1.6], "In2": [7.76, 7.06, 2.15], "In3": [7.23, 2.77, 7.62], "In4": [1.59, 1.68, 11.07], "In5": [4.67, 5.06, 7.81], "In6": [4.17, 2.0, 8.85], "In7": [0.44, 5.51, 0.31], "In8": [4.69, 6.57, 4.82], "In9": [-0.03, 9.4, 11.03], "In10": [6.62, 4.74, 10.38], "In11": [10.27, 2.87, 4.94], "In12": [2.03, 4.19, 6.14], "In13": [7.79, 0.8, 4.27], "In14": [5.88, 9.59, 2.87], "In15": [7.46, 8.31, 5.59], "In16": [10.37, 0.81, 7.76], "In17": [8.93, 3.39, 1.87], "In18": [9.41, 5.43, 7.63], "In19": [0.04, 0.72, 2.55], "In20": [10.26, 8.63, 7.57], "In21": [7.61, 4.67, 4.9], "In22": [3.17, 10.27, 1.17], "In23": [5.38, -0.2, 6.3], "In24": [1.41, 6.4, 8.99], "In25": [2.42, 9.97, 8.76], "In26": [5.77, 4.24, 2.2], "In27": [1.27, 4.18, 2.99], "In28": [5.88, 1.47, 0.74], "In29": [9.35, 2.78, 10.25], "In30": [10.54, 6.9, 4.77], "In31": [8.58, 10.85, 1.21], "In32": [5.67, 8.15, 8.27], "In33": [0.11, 8.11, 2.44], "In34": [7.49, 10.87, 8.99], "In35": [2.67, 9.39, 4.57], "In36": [10.71, 10.42, 4.84], "In37": [3.27, 1.39, 3.31], "In38": [5.89, 9.52, -0.27], "In39": [2.15, 0.8, 6.39], "In40": [2.9, 4.56, 11.06], "In41": [8.24, 7.45, 10.25], "In42": [4.92, 3.01, 5.35], "O43": [6.7, 10.21, 4.72], "O44": [1.82, 8.74, 1.4], "O45": [0.97, 8.45, 9.26], "O46": [10.6, 10.17, 0.95], "O47": [9.93, 4.34, 0.31], "O48": [9.5, 8.92, 5.66], "O49": [8.37, 2.82, 3.85], "O50": [9.68, 10.19, 8.94], "O51": [6.86, 9.66, 7.29], "O52": [3.96, 1.11, 5.29], "O53": [8.23, 4.2, 9.09], "O54": [4.55, 5.49, 1.16], "O55": [7.71, 6.32, 0.2], "O56": [0.66, 10.52, 7.33], "O57": [1.55, 10.74, 10.7], "O58": [6.84, 0.37, 2.34], "O59": [4.86, 2.38, 2.39], "O60": [2.57, 0.8, 8.45], "O61": [7.72, 5.04, 2.74], "O62": [6.73, 0.17, 10.93], "O63": [2.75, 3.33, 4.2], "O64": [5.63, 3.45, 9.09], "O65": [1.21, 6.13, 2.27], "O66": [6.93, 8.95, 9.85], "O67": [3.42, 7.65, 3.67], "O68": [1.97, 0.9, 1.71], "O69": [6.42, 7.64, 3.71], "O70": [8.74, 7.32, 8.28], "O71": [9.57, 11.17, 3.2], "O72": [7.42, 9.04, 1.39], "O73": [0.33, 4.84, 4.98], "O74": [9.01, 3.77, 6.41], "O75": [10.92, 2.77, 2.84], "O76": [11.05, 2.01, 9.34], "O77": [1.33, 0.1, 4.44], "O78": [5.76, 7.34, 6.39], "O79": [4.69, 11.21, 0.14], "O80": [4.67, 8.66, 1.22], "O81": [0.08, 6.66, 7.31], "O82": [2.88, 4.98, 8.99], "O83": [5.43, 4.7, 4.19], "O84": [6.99, 3.3, 0.66], "O85": [9.53, 1.6, 0.71], "O86": [5.79, 12.0, 8.19], "O87": [5.74, 6.25, 9.14], "O88": [3.49, 2.55, 10.79], "O89": [9.59, 0.9, 5.74], "O90": [1.75, 3.68, 0.8], "O91": [9.65, 7.33, 2.91], "O92": [4.15, 9.03, 9.37], "O93": [0.89, 2.47, 6.62], "O94": [6.27, 4.3, 6.54], "O95": [0.7, 8.58, 4.52], "O96": [3.92, 10.51, 3.19], "O97": [3.43, 9.99, 6.46], "O98": [1.84, 6.4, 11.13], "O99": [6.57, 1.68, 5.75], "O100": [8.49, 1.46, 8.64], "O101": [3.35, 5.79, 6.27], "O102": [3.7, 3.16, 7.07], "O103": [-0.19, 5.17, 9.62], "O104": [8.58, 6.38, 5.56], "Si105": [10.6, 7.63, -0.2]}}, "gap_in_hse06_ev": 2.21, "gap_in_r2scan_ev": 1.24, "levels": [{"charges": "+2/+1", "above_valence_edge_in_hse06_ev": null, "below_conduction_edge_in_hse06_ev": null, "notes_on_hse06": ["Here there is no value, as a carrier is spread over the cell at charge +1."]}, {"charges": "+1/0", "above_valence_edge_in_hse06_ev": null, "below_conduction_edge_in_hse06_ev": null, "notes_on_hse06": ["Here there is no value, as a carrier is spread over the cell at charge +1 and 0."]}, {"charges": "0/−1", "above_valence_edge_in_hse06_ev": null, "below_conduction_edge_in_hse06_ev": null, "notes_on_hse06": ["Here there is no value, as a carrier is spread over the cell at charge 0 and −1."]}, {"charges": "−1/−2", "above_valence_edge_in_hse06_ev": null, "below_conduction_edge_in_hse06_ev": null, "notes_on_hse06": ["Here there is no value, as a carrier is spread over the cell at charge −1 and −2."]}], "states_in_hse06": [{"charge": "+2", "unpaired_electrons": 0, "carriers": "some trapped elsewhere in the film", "lowest_of_the_charges_tried_at_fermi_levels": "throughout the gap", "correction_included_in_hse06_ev": 0.88, "bonds_of_the_added_Si": "O at 1.64, O at 1.66, O at 1.67, In at 2.55 Å", "new_bonds_between_anions": ["O46–Si105 at 1.64 Å", "O55–Si105 at 1.67 Å", "O91–Si105 at 1.65 Å"], "shortest_new_or_shortened_unbridged_contacts_between_the_films_cations": ["In1–In8 at 3.06 Å"], "trapped_pairs": [{"what": "a pair of electrons", "mainly_on": [{"atom": "In1", "share": 0.22, "from_the_added_atom_angstrom": 4.9, "bonds": "O at 2.08, O at 2.12, O at 2.22, O at 2.41, In at 3.06 Å"}]}], "other_minima": [{"uncorrected_energy_over_this_in_hse06_ev": -0.19, "unpaired_electrons": 0, "carriers": "some spread over the cell"}], "unpaired_electrons_tried_in_either_method": [0, 2], "starts": {"HSE06": 2, "r²SCAN": 14}, "largest_force_ev_per_angstrom": 0.026, "relaxed_positions_of_atoms_that_moved_over_0.15_angstrom": {"In1": [3.63, 6.42, 1.61], "In2": [7.82, 7.18, 2.58], "In3": [7.28, 2.74, 7.46], "In4": [1.4, 1.79, 11.32], "In5": [4.9, 5.52, 7.68], "In6": [4.05, 2.03, 8.73], "In7": [0.55, 4.99, 0.41], "In8": [4.57, 6.64, 4.51], "In9": [-0.3, 9.78, 11.25], "In11": [10.27, 3.05, 4.9], "In12": [1.76, 4.67, 6.78], "In13": [8.01, 0.86, 4.21], "In14": [5.98, 9.86, 2.79], "In15": [7.32, 8.39, 5.59], "In16": [10.57, 1.22, 7.54], "In17": [8.89, 3.55, 1.88], "In18": [9.52, 5.12, 8.05], "In19": [0.26, 0.55, 2.8], "In20": [10.08, 8.85, 7.77], "In22": [3.06, 10.15, 1.33], "In23": [5.63, 0.06, 6.19], "In24": [1.3, 6.59, 9.32], "In25": [2.07, 10.09, 8.92], "In26": [5.75, 4.31, 2.0], "In27": [1.34, 4.01, 3.18], "In28": [6.12, 1.39, 0.65], "In29": [9.01, 2.07, 10.32], "In30": [10.44, 6.82, 5.11], "In31": [8.68, 10.58, 1.18], "In32": [5.15, 8.59, 7.92], "In33": [1.01, 7.75, 3.07], "In35": [2.97, 9.66, 4.86], "In36": [10.7, 10.29, 4.99], "In37": [3.63, 1.43, 3.21], "In38": [5.39, 9.0, -0.32], "In39": [2.22, 1.43, 6.19], "In40": [3.36, 4.54, 10.42], "In41": [7.76, 7.75, 9.75], "In42": [4.53, 3.41, 5.42], "O43": [6.91, 10.32, 4.65], "O44": [1.15, 9.37, 1.82], "O45": [0.66, 8.51, 9.57], "O46": [9.88, 8.33, -0.14], "O47": [10.04, 3.53, 0.26], "O48": [9.39, 8.81, 5.84], "O49": [8.4, 2.98, 3.81], "O50": [9.24, 9.99, 9.24], "O52": [4.15, 1.22, 5.26], "O53": [8.06, 3.94, 9.13], "O54": [5.35, 5.39, 0.27], "O55": [8.39, 6.33, 0.04], "O56": [0.33, 10.4, 7.61], "O57": [1.58, 10.79, 10.87], "O58": [7.15, 0.45, 2.28], "O59": [4.96, 2.41, 2.06], "O60": [2.6, 0.65, 8.11], "O61": [7.66, 5.14, 2.54], "O62": [7.31, 0.72, 10.87], "O63": [2.66, 2.96, 4.31], "O64": [5.07, 3.92, 9.18], "O65": [1.62, 5.92, 2.43], "O66": [6.42, 9.29, 9.82], "O67": [3.04, 7.9, 3.87], "O68": [2.11, 0.84, 1.89], "O69": [6.19, 7.88, 3.71], "O70": [8.95, 7.11, 8.23], "O71": [9.76, 10.84, 3.12], "O74": [8.96, 4.03, 6.35], "O75": [10.89, 2.62, 2.88], "O76": [10.93, 1.86, 9.47], "O77": [1.4, -0.04, 4.79], "O78": [5.61, 7.24, 6.36], "O79": [5.03, 10.87, 0.58], "O80": [4.19, 8.37, 1.17], "O81": [0.28, 6.18, 7.4], "O82": [2.88, 5.51, 8.54], "O83": [5.51, 4.68, 4.06], "O84": [7.15, 3.26, 0.61], "O85": [10.33, 0.29, 0.42], "O86": [5.89, 12.32, 8.18], "O87": [6.01, 6.63, 9.14], "O88": [3.23, 2.46, 10.58], "O89": [9.75, 0.98, 5.5], "O90": [1.8, 3.51, 1.13], "O91": [9.92, 7.1, 2.17], "O92": [3.65, 8.8, 9.31], "O93": [0.61, 2.63, 6.91], "O95": [0.53, 8.34, 4.97], "O96": [4.07, 10.54, 3.23], "O97": [4.11, 9.84, 6.52], "O98": [2.07, 6.0, 11.19], "O99": [6.79, 1.75, 5.66], "O100": [8.6, 1.35, 8.29], "O101": [3.56, 5.41, 5.9], "O102": [3.27, 3.09, 7.09], "O103": [0.1, 4.88, 9.71], "O104": [8.39, 6.6, 4.75], "Si105": [9.9, 6.84, 0.54]}}, {"charge": "+1", "unpaired_electrons": 1, "carriers": "some spread over the cell", "bonds_of_the_added_Si": "O at 1.64, O at 1.66, O at 1.67, In at 2.55 Å", "new_bonds_between_anions": ["O46–Si105 at 1.64 Å", "O55–Si105 at 1.67 Å", "O91–Si105 at 1.66 Å"], "shortest_new_or_shortened_unbridged_contacts_between_the_films_cations": ["In1–In8 at 3.02 Å"], "atoms_with_most_spin": [{"atom": "In1", "spin": 0.07, "from_the_added_atom_angstrom": 4.9, "bonds": "O at 2.10, O at 2.13, O at 2.23, O at 2.49, In at 2.93, In at 3.02 Å"}], "unpaired_electrons_tried_in_either_method": [1, 3], "starts": {"HSE06": 2, "r²SCAN": 21}, "largest_force_ev_per_angstrom": 0.02, "relaxed_positions_of_atoms_that_moved_over_0.15_angstrom": {"In1": [3.61, 6.39, 1.64], "In2": [7.8, 7.18, 2.58], "In3": [7.28, 2.74, 7.46], "In4": [1.41, 1.8, 11.32], "In5": [4.9, 5.52, 7.67], "In6": [4.05, 2.03, 8.74], "In7": [0.54, 5.01, 0.41], "In8": [4.56, 6.63, 4.5], "In9": [-0.31, 9.79, 11.25], "In11": [10.26, 3.05, 4.9], "In12": [1.76, 4.67, 6.78], "In13": [8.0, 0.86, 4.2], "In14": [5.96, 9.87, 2.79], "In15": [7.3, 8.39, 5.59], "In16": [10.57, 1.22, 7.54], "In17": [8.86, 3.56, 1.88], "In18": [9.53, 5.11, 8.05], "In19": [0.25, 0.54, 2.8], "In20": [10.08, 8.85, 7.77], "In22": [3.04, 10.15, 1.33], "In23": [5.61, 0.05, 6.2], "In24": [1.3, 6.6, 9.33], "In25": [2.07, 10.09, 8.93], "In26": [5.69, 4.35, 1.99], "In27": [1.33, 4.01, 3.19], "In28": [6.1, 1.39, 0.66], "In29": [9.01, 2.07, 10.33], "In30": [10.43, 6.82, 5.11], "In31": [8.66, 10.57, 1.17], "In32": [5.14, 8.57, 7.93], "In33": [0.99, 7.75, 3.07], "In34": [7.38, 10.98, 8.98], "In35": [2.94, 9.65, 4.88], "In36": [10.68, 10.29, 4.99], "In37": [3.62, 1.43, 3.21], "In38": [5.38, 8.98, -0.29], "In39": [2.21, 1.42, 6.2], "In40": [3.38, 4.55, 10.41], "In41": [7.77, 7.78, 9.74], "In42": [4.52, 3.4, 5.42], "O43": [6.89, 10.32, 4.66], "O44": [1.13, 9.38, 1.83], "O45": [0.65, 8.51, 9.59], "O46": [9.85, 8.36, -0.11], "O47": [10.02, 3.55, 0.26], "O48": [9.38, 8.82, 5.84], "O49": [8.39, 2.98, 3.81], "O50": [9.21, 9.97, 9.24], "O52": [4.14, 1.22, 5.27], "O53": [8.06, 3.94, 9.13], "O54": [5.4, 5.41, 0.21], "O55": [8.39, 6.34, 0.01], "O56": [0.32, 10.4, 7.62], "O57": [1.57, 10.8, 10.87], "O58": [7.14, 0.45, 2.28], "O59": [4.95, 2.42, 2.07], "O60": [2.59, 0.65, 8.12], "O61": [7.63, 5.15, 2.53], "O62": [7.29, 0.72, 10.88], "O63": [2.65, 2.96, 4.31], "O64": [5.08, 3.92, 9.17], "O65": [1.57, 5.92, 2.42], "O66": [6.4, 9.3, 9.85], "O67": [3.02, 7.89, 3.88], "O68": [2.1, 0.85, 1.89], "O69": [6.17, 7.88, 3.71], "O70": [8.95, 7.1, 8.23], "O71": [9.74, 10.83, 3.11], "O74": [8.95, 4.02, 6.35], "O75": [10.87, 2.62, 2.88], "O76": [10.93, 1.87, 9.48], "O77": [1.38, -0.03, 4.78], "O78": [5.59, 7.24, 6.34], "O79": [5.03, 10.85, 0.61], "O80": [4.13, 8.36, 1.16], "O81": [0.28, 6.18, 7.41], "O82": [2.88, 5.52, 8.53], "O84": [7.14, 3.26, 0.61], "O85": [10.31, 0.3, 0.41], "O86": [5.88, 12.32, 8.18], "O87": [6.01, 6.67, 9.1], "O88": [3.25, 2.47, 10.6], "O89": [9.74, 0.98, 5.5], "O90": [1.78, 3.51, 1.14], "O91": [9.9, 7.1, 2.17], "O92": [3.64, 8.79, 9.33], "O93": [0.61, 2.64, 6.91], "O95": [0.52, 8.35, 4.97], "O97": [4.09, 9.83, 6.53], "O98": [2.07, 5.99, 11.2], "O99": [6.78, 1.74, 5.66], "O100": [8.59, 1.35, 8.3], "O101": [3.55, 5.4, 5.89], "O102": [3.27, 3.09, 7.1], "O103": [0.11, 4.88, 9.71], "O104": [8.38, 6.6, 4.75], "Si105": [9.89, 6.85, 0.53]}}, {"charge": "0", "unpaired_electrons": 0, "carriers": "some spread over the cell", "bonds_of_the_added_Si": "O at 1.64, O at 1.66, O at 1.67, In at 2.55 Å", "new_bonds_between_anions": ["O46–Si105 at 1.64 Å", "O55–Si105 at 1.67 Å", "O91–Si105 at 1.66 Å"], "shortest_new_or_shortened_unbridged_contacts_between_the_films_cations": ["In1–In26 at 2.88 Å", "In1–In8 at 3.01 Å"], "unpaired_electrons_tried_in_either_method": [0, 2], "starts": {"HSE06": 2, "r²SCAN": 18}, "largest_force_ev_per_angstrom": 0.022, "relaxed_positions_of_atoms_that_moved_over_0.15_angstrom": {"In1": [3.58, 6.37, 1.66], "In2": [7.78, 7.18, 2.58], "In3": [7.28, 2.73, 7.45], "In4": [1.41, 1.81, 11.32], "In5": [4.9, 5.52, 7.66], "In6": [4.04, 2.03, 8.74], "In7": [0.53, 5.02, 0.4], "In8": [4.55, 6.62, 4.5], "In9": [-0.32, 9.79, 11.24], "In11": [10.25, 3.05, 4.89], "In12": [1.75, 4.67, 6.78], "In13": [7.98, 0.86, 4.2], "In14": [5.94, 9.87, 2.79], "In15": [7.28, 8.39, 5.59], "In16": [10.57, 1.23, 7.54], "In17": [8.82, 3.56, 1.88], "In18": [9.53, 5.11, 8.04], "In19": [0.23, 0.54, 2.79], "In20": [10.08, 8.84, 7.76], "In22": [3.02, 10.14, 1.33], "In23": [5.59, 0.04, 6.2], "In24": [1.3, 6.6, 9.32], "In25": [2.07, 10.08, 8.93], "In26": [5.64, 4.38, 1.98], "In27": [1.31, 4.01, 3.18], "In28": [6.07, 1.4, 0.66], "In29": [9.0, 2.07, 10.34], "In30": [10.42, 6.81, 5.11], "In31": [8.64, 10.57, 1.16], "In32": [5.13, 8.56, 7.94], "In33": [0.97, 7.76, 3.07], "In34": [7.37, 10.98, 8.98], "In35": [2.91, 9.63, 4.89], "In36": [10.67, 10.29, 4.98], "In37": [3.6, 1.43, 3.21], "In38": [5.36, 8.95, -0.27], "In39": [2.2, 1.41, 6.2], "In40": [3.39, 4.56, 10.41], "In41": [7.77, 7.8, 9.73], "In42": [4.52, 3.39, 5.42], "O43": [6.87, 10.32, 4.65], "O44": [1.11, 9.39, 1.83], "O45": [0.63, 8.51, 9.6], "O46": [9.83, 8.38, -0.09], "O47": [9.99, 3.57, 0.26], "O48": [9.36, 8.82, 5.83], "O49": [8.37, 2.98, 3.81], "O50": [9.18, 9.93, 9.23], "O52": [4.13, 1.22, 5.27], "O53": [8.06, 3.93, 9.13], "O54": [5.43, 5.43, 0.16], "O55": [8.38, 6.35, -0.01], "O56": [0.31, 10.4, 7.62], "O57": [1.56, 10.8, 10.87], "O58": [7.12, 0.44, 2.27], "O59": [4.94, 2.42, 2.09], "O60": [2.58, 0.66, 8.14], "O61": [7.6, 5.16, 2.52], "O62": [7.27, 0.72, 10.88], "O63": [2.64, 2.97, 4.3], "O64": [5.08, 3.92, 9.15], "O65": [1.52, 5.93, 2.41], "O66": [6.38, 9.3, 9.85], "O67": [3.0, 7.88, 3.88], "O68": [2.09, 0.85, 1.88], "O69": [6.14, 7.89, 3.7], "O70": [8.95, 7.1, 8.23], "O71": [9.72, 10.82, 3.1], "O72": [7.3, 8.93, 1.42], "O74": [8.94, 4.02, 6.35], "O75": [10.86, 2.62, 2.87], "O76": [10.92, 1.88, 9.48], "O77": [1.36, -0.03, 4.78], "O78": [5.58, 7.23, 6.33], "O79": [5.01, 10.84, 0.63], "O80": [4.08, 8.34, 1.15], "O81": [0.28, 6.18, 7.4], "O82": [2.88, 5.52, 8.53], "O85": [10.3, 0.3, 0.4], "O86": [5.87, 12.31, 8.17], "O87": [6.01, 6.68, 9.07], "O88": [3.26, 2.47, 10.62], "O89": [9.72, 0.98, 5.49], "O90": [1.76, 3.51, 1.14], "O91": [9.88, 7.09, 2.17], "O92": [3.62, 8.78, 9.34], "O93": [0.6, 2.65, 6.91], "O95": [0.52, 8.35, 4.97], "O97": [4.07, 9.82, 6.54], "O98": [2.06, 5.99, 11.2], "O99": [6.76, 1.74, 5.66], "O100": [8.59, 1.34, 8.31], "O101": [3.54, 5.4, 5.89], "O102": [3.26, 3.09, 7.1], "O103": [0.11, 4.88, 9.7], "O104": [8.36, 6.6, 4.74], "Si105": [9.88, 6.86, 0.53]}}, {"charge": "−1", "unpaired_electrons": 1, "carriers": "some spread over the cell", "bonds_of_the_added_Si": "O at 1.64, O at 1.66, O at 1.67, In at 2.54 Å", "new_bonds_between_anions": ["O46–Si105 at 1.64 Å", "O55–Si105 at 1.67 Å", "O91–Si105 at 1.66 Å"], "shortest_new_or_shortened_unbridged_contacts_between_the_films_cations": ["In1–In26 at 2.88 Å", "In1–In8 at 3.00 Å"], "atoms_with_most_spin": [{"atom": "In31", "spin": 0.05, "from_the_added_atom_angstrom": 4.0, "bonds": "O at 2.13, O at 2.14, O at 2.15, O at 2.24, O at 2.25 Å"}], "unpaired_electrons_tried_in_either_method": [1], "starts": {"HSE06": 2, "r²SCAN": 23}, "largest_force_ev_per_angstrom": 0.035, "relaxed_positions_of_atoms_that_moved_over_0.15_angstrom": {"In1": [3.57, 6.35, 1.69], "In2": [7.78, 7.19, 2.58], "In3": [7.29, 2.73, 7.46], "In4": [1.4, 1.8, 11.33], "In5": [4.9, 5.52, 7.68], "In6": [4.05, 2.02, 8.76], "In7": [0.53, 5.0, 0.41], "In8": [4.55, 6.62, 4.51], "In9": [-0.33, 9.79, 11.25], "In11": [10.26, 3.05, 4.9], "In12": [1.75, 4.67, 6.8], "In13": [7.98, 0.87, 4.19], "In14": [5.93, 9.88, 2.79], "In15": [7.28, 8.39, 5.59], "In16": [10.57, 1.22, 7.55], "In17": [8.83, 3.55, 1.88], "In18": [9.54, 5.11, 8.05], "In19": [0.22, 0.54, 2.8], "In20": [10.09, 8.82, 7.76], "In22": [3.01, 10.13, 1.35], "In23": [5.6, 0.04, 6.2], "In24": [1.32, 6.61, 9.34], "In25": [2.07, 10.07, 8.94], "In26": [5.65, 4.37, 1.99], "In27": [1.3, 4.01, 3.2], "In28": [6.05, 1.39, 0.65], "In29": [9.0, 2.06, 10.34], "In30": [10.43, 6.82, 5.12], "In31": [8.62, 10.58, 1.17], "In32": [5.13, 8.56, 7.95], "In33": [0.96, 7.76, 3.08], "In34": [7.36, 10.97, 8.98], "In35": [2.88, 9.61, 4.91], "In36": [10.66, 10.31, 5.0], "In37": [3.59, 1.42, 3.23], "In38": [5.36, 8.92, -0.25], "In39": [2.2, 1.41, 6.22], "In40": [3.4, 4.55, 10.43], "In41": [7.77, 7.8, 9.74], "In42": [4.52, 3.39, 5.43], "O43": [6.86, 10.32, 4.65], "O44": [1.09, 9.39, 1.84], "O45": [0.62, 8.51, 9.63], "O46": [9.86, 8.33, -0.12], "O47": [9.99, 3.57, 0.26], "O48": [9.36, 8.82, 5.84], "O49": [8.37, 2.98, 3.82], "O50": [9.17, 9.92, 9.23], "O52": [4.13, 1.22, 5.28], "O53": [8.06, 3.93, 9.13], "O54": [5.43, 5.43, 0.18], "O55": [8.38, 6.33, 0.0], "O56": [0.31, 10.39, 7.63], "O57": [1.55, 10.8, 10.88], "O58": [7.1, 0.45, 2.28], "O59": [4.94, 2.42, 2.1], "O60": [2.59, 0.65, 8.15], "O61": [7.6, 5.16, 2.52], "O62": [7.26, 0.73, 10.87], "O63": [2.65, 2.97, 4.31], "O64": [5.09, 3.91, 9.17], "O65": [1.52, 5.93, 2.42], "O66": [6.36, 9.29, 9.85], "O67": [2.99, 7.86, 3.9], "O68": [2.09, 0.84, 1.89], "O69": [6.14, 7.89, 3.71], "O70": [8.94, 7.09, 8.22], "O71": [9.71, 10.83, 3.11], "O72": [7.29, 8.92, 1.41], "O74": [8.94, 4.01, 6.36], "O75": [10.86, 2.61, 2.88], "O76": [10.92, 1.89, 9.48], "O77": [1.36, -0.02, 4.79], "O78": [5.58, 7.23, 6.34], "O79": [5.01, 10.81, 0.67], "O80": [4.04, 8.32, 1.15], "O81": [0.29, 6.21, 7.42], "O82": [2.89, 5.51, 8.55], "O85": [10.3, 0.31, 0.4], "O86": [5.88, 12.31, 8.17], "O87": [6.03, 6.66, 9.08], "O88": [3.26, 2.46, 10.63], "O89": [9.71, 0.99, 5.51], "O90": [1.76, 3.5, 1.16], "O91": [9.88, 7.1, 2.17], "O92": [3.61, 8.74, 9.35], "O93": [0.6, 2.64, 6.93], "O95": [0.53, 8.37, 4.98], "O97": [4.07, 9.82, 6.55], "O98": [2.06, 5.97, 11.21], "O99": [6.76, 1.74, 5.66], "O100": [8.59, 1.33, 8.31], "O101": [3.55, 5.39, 5.9], "O102": [3.27, 3.08, 7.12], "O103": [0.12, 4.89, 9.71], "O104": [8.36, 6.61, 4.75], "Si105": [9.88, 6.83, 0.53]}}, {"charge": "−2", "unpaired_electrons": 0, "carriers": "some spread over the cell", "bonds_of_the_added_Si": "O at 1.64, O at 1.66, O at 1.67, In at 2.54 Å", "new_bonds_between_anions": ["O46–Si105 at 1.64 Å", "O55–Si105 at 1.67 Å", "O91–Si105 at 1.66 Å"], "shortest_new_or_shortened_unbridged_contacts_between_the_films_cations": ["In1–In26 at 2.88 Å", "In1–In8 at 3.00 Å"], "unpaired_electrons_tried_in_either_method": [0], "starts": {"HSE06": 1, "r²SCAN": 15}, "largest_force_ev_per_angstrom": 0.013, "relaxed_positions_of_atoms_that_moved_over_0.15_angstrom": {"In1": [3.56, 6.34, 1.7], "In2": [7.77, 7.19, 2.58], "In3": [7.29, 2.73, 7.45], "In4": [1.39, 1.79, 11.34], "In5": [4.91, 5.52, 7.68], "In7": [0.53, 5.0, 0.4], "In8": [4.55, 6.62, 4.52], "In9": [-0.35, 9.8, 11.25], "In11": [10.26, 3.06, 4.91], "In12": [1.76, 4.67, 6.81], "In13": [7.97, 0.88, 4.18], "In14": [5.91, 9.89, 2.78], "In15": [7.28, 8.4, 5.59], "In16": [10.57, 1.22, 7.56], "In17": [8.83, 3.56, 1.88], "In18": [9.54, 5.12, 8.05], "In19": [0.22, 0.54, 2.8], "In20": [10.09, 8.81, 7.76], "In22": [3.0, 10.12, 1.36], "In23": [5.6, 0.04, 6.19], "In24": [1.34, 6.63, 9.35], "In25": [2.07, 10.06, 8.95], "In26": [5.65, 4.37, 1.99], "In27": [1.3, 4.01, 3.2], "In28": [6.03, 1.39, 0.62], "In29": [9.0, 2.07, 10.35], "In30": [10.44, 6.84, 5.12], "In31": [8.61, 10.58, 1.16], "In32": [5.12, 8.57, 7.96], "In33": [0.95, 7.76, 3.09], "In34": [7.36, 10.98, 8.98], "In35": [2.84, 9.59, 4.93], "In36": [10.65, 10.32, 5.01], "In37": [3.6, 1.41, 3.23], "In38": [5.35, 8.89, -0.24], "In39": [2.21, 1.41, 6.23], "In40": [3.4, 4.56, 10.43], "In41": [7.76, 7.81, 9.74], "In42": [4.52, 3.39, 5.44], "O43": [6.86, 10.33, 4.64], "O44": [1.07, 9.4, 1.86], "O45": [0.61, 8.52, 9.66], "O46": [9.85, 8.34, -0.13], "O47": [10.0, 3.58, 0.25], "O48": [9.36, 8.84, 5.83], "O49": [8.37, 3.0, 3.83], "O50": [9.17, 9.92, 9.22], "O52": [4.13, 1.22, 5.28], "O53": [8.07, 3.93, 9.12], "O54": [5.43, 5.44, 0.18], "O55": [8.39, 6.33, -0.01], "O56": [0.31, 10.4, 7.64], "O57": [1.55, 10.81, 10.88], "O58": [7.09, 0.46, 2.27], "O59": [4.93, 2.42, 2.1], "O60": [2.6, 0.64, 8.16], "O61": [7.6, 5.17, 2.52], "O62": [7.27, 0.73, 10.87], "O63": [2.67, 2.98, 4.31], "O64": [5.09, 3.9, 9.17], "O65": [1.51, 5.93, 2.42], "O66": [6.34, 9.29, 9.83], "O67": [2.99, 7.84, 3.91], "O68": [2.09, 0.84, 1.9], "O69": [6.12, 7.9, 3.71], "O70": [8.92, 7.1, 8.22], "O71": [9.7, 10.83, 3.12], "O72": [7.25, 8.9, 1.4], "O74": [8.95, 4.01, 6.37], "O75": [10.85, 2.62, 2.88], "O76": [10.92, 1.91, 9.48], "O77": [1.36, -0.01, 4.8], "O78": [5.59, 7.24, 6.35], "O79": [5.0, 10.78, 0.7], "O80": [3.98, 8.3, 1.13], "O81": [0.29, 6.24, 7.43], "O82": [2.9, 5.52, 8.55], "O85": [10.31, 0.33, 0.39], "O86": [5.89, 12.32, 8.15], "O87": [6.03, 6.64, 9.09], "O88": [3.23, 2.47, 10.63], "O89": [9.7, 1.0, 5.52], "O90": [1.75, 3.5, 1.17], "O91": [9.88, 7.11, 2.16], "O92": [3.59, 8.71, 9.36], "O93": [0.6, 2.63, 6.94], "O95": [0.56, 8.41, 5.0], "O97": [4.08, 9.82, 6.54], "O98": [2.06, 5.96, 11.22], "O99": [6.75, 1.75, 5.65], "O100": [8.59, 1.33, 8.31], "O101": [3.55, 5.39, 5.91], "O102": [3.28, 3.07, 7.12], "O103": [0.13, 4.89, 9.7], "O104": [8.35, 6.63, 4.74], "Si105": [9.88, 6.83, 0.52]}}]}